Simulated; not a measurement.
{"formula": "Ca5Zn2Bi", "space_group": "I4/mcm", "property": "magnetic moments under pressure", "method": {"name": "r²SCAN, from cells of slightly less and more volume with the shape and atoms relaxed, at 0 K", "program": "dft", "known_error": "In our tests of r²SCAN on three strongly magnetic metals, the net moment's fall with pressure was within 12% of the measured one in two of them, but three times too small in YFe₂, and in 29 crystals whose d ln m/d ln V was 1 or more, another meta-GGA found no magnetic order in half, and typically differed by a factor of two in the rest."}, "notes": ["The values leave out spin–orbit coupling."], "caution": "The crystal's structure or ground state is in some doubt; see the notes after the results.", "values": {"log_moment_slope_with_log_volume": -0.73, "hydrostatic_bulk_modulus_GPa": 31.1}, "structure": {"cell": {"a": 8.007, "c": 15.05}, "sites": [["Ca", "4c", 0, 0, 0], ["Ca", "16l", 0.1711, 0.6711, 0.1409], ["Zn", "8h", 0.3868, 0.8868, 0], ["Bi", "4a", 0, 0, 0.25]], "relaxed_in": "r²SCAN", "starting_structure": "a calculated one from the Alexandria database"}, "ground_state": {"method": "r²SCAN", "program": "dft", "energy_above_hull_meV_per_atom": 17, "magnetic_order": "ferromagnetic", "kind_of_order_is_decided_in_this_method": false}, "notes_on_the_results": {"notes": ["With 2% less and more volume (steps of 0.02 in ln V), and the shape and atoms relaxed, in the same magnetic order, the pressure changes by +0.65 and −0.60 GPa, which is a bulk modulus of 31.1 GPa. Each 1% of volume changes a by 0.27% and c by 0.46%.", "The integral of the spin density's size, which is 0.18 μB per atom, changes by +1.45% when squeezed and by −1.48% when stretched, so d ln m/d ln V is −0.73. The net moment changes by +0.021 and −0.022 μB per formula unit.", "The remaining notes are on the crystal's structure and ground state.", "The magnetic order is undecided, since the lowest states are too close to rank with confidence. DFT often gives a metal weak moments that the real one lacks, so this one's may not be real."]}, "run_times": {"this_property": ["r²SCAN relaxation in a fixed cell, 7 runs (16 atoms, 200 k-points, spin-polarised): from 26 s (1 step) to 84 s (3 steps) on 16 vCPUs (Intel Xeon), summing to 5.5 min."]}}